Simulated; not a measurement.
{"material": "amorphous Ge₁₇Sn₁₄Se₆₉", "family": "selector and phase-change alloys", "design": {"base": "Se", "second": "Ge", "second_percent": 17, "third": "Sn", "third_percent": 14, "fourth": null, "fourth_percent": 0}, "nominal_atomic_percent": {"Ge": 17.0, "Se": 69.0, "Sn": 14.0}, "method": "One cell of this glass, which learned potentials quenched from the melt and DFT then relaxed. One cell's values scatter about the glass's. The melts were cooled under a load, which was chosen to bring six trial glasses near their measured densities. So fast a quench leaves more disorder than a real glass has, and the composition may really crystallise or unmix. VASP then calculated the cells in r²SCAN+rVV10 at one k-point, without spin. A cell counts as relaxed if no force is over 0.15 eV/Å. A learned potential proposes how the ions follow a strain or a field, and directions in which it slides are pinned. That can leave one cell's modulus a fifth too high. The moduli are Voigt's averages, an upper bound. Neighbours are counted within 0.4 Å of the sum of their covalent radii but not across four-membered rings, and their means are over the atoms. The mean bond length averages each kind of bond's median. The formation energy is from the elements' crystals and molecules, whose runs had their own cutoff and k-meshes, with no correction. The electrons' responses are plain r²SCAN's. The spectrum is of independent electrons on a finer mesh, with the empty bands raised by HSE06's shift. Tauc's line is fitted where α is 100,000 to 400,000 per cm. The index is at 1550 nm, from that spectrum alone. The index leaves out the defects' absorption, below the Tauc gap or under 0.25 eV in r²SCAN. A nearly gapless cell's index can be a fifth from the others'.", "check_against_measurements": {"summary": "Against measurements on chalcogenide films and glasses, this method's mean error, and its root-mean-square error in a change, were: density 3% low and 4% (32 cases, and 1 with no value); Young's modulus 14% low and 20% (32 cases); index 7% high and 11% (18 cases); dielectric constant κ 4% high and 24% (8 cases, and 2 with no value); Tauc gap 22% low and 29% (27 cases). Over amorphous materials of all sorts, they were 1% high and 2% for 50 bond lengths, and 1% high and 13% for 53 coordination numbers. Between like materials the Tauc gap did no better than predicting no change. There were too few cases to judge dielectric constant κ. No formation energy or thermal conductivity was compared.", "properties": {"density": {"bar": "met", "least_change_taken_as_resolved": "10%"}, "Young's modulus": {"bar": "missed, with an error in a change of 20%, against a bar of 13% and 44% for predicting no change", "least_change_taken_as_resolved": "22%"}, "refractive index": {"bar": "missed, with an error in a change of 11%, against a bar of 3.5% and 22% for predicting no change", "least_change_taken_as_resolved": "13%"}, "mean bond length": {"bar": "missed, with an error in a change of 2.7% among films, against a bar of 2% and 22% for predicting no change", "least_change_taken_as_resolved": "4%"}, "mean coordination number": {"bar": "missed, with an error in a change of 13% (15% among films), against a bar of 10% and 69% for predicting no change", "least_change_taken_as_resolved": "17%"}}, "failed": {"Tauc gap, between like materials": "an error in a change of 29%, against a bar of 9% and 24% for predicting no change"}}, "atoms_in_the_cell": {"Ge": 17, "Se": 69, "Sn": 14}, "density_g_per_cm3": 4.419, "youngs_modulus_gpa": 17.598, "mean_coordination": 2.58, "mean_bond_length_angstrom": 2.454, "formation_energy_ev_per_atom": -0.239, "static_dielectric_constant": 8.915, "refractive_index": 2.531, "tauc_gap_ev": 1.475, "bulk_modulus_gpa": 12.785, "shear_modulus_gpa": 6.925, "electronic_dielectric_constant": 6.19, "hse06_gap_between_levels_at_gamma_ev": 1.745, "failures": [], "structure_from_the_learned_potential": {"cubic_cell_side_angstrom": 14.466, "positions_angstrom": {"Ge": [[1.214, 8.403, 0.221], [3.537, 2.784, 13.602], [8.422, 0.606, 10.672], [11.797, 4.887, 6.185], [8.189, 4.363, 14.414], [8.646, 7.95, 14.015], [11.785, 3.235, 0.232], [13.155, 6.024, 0.696], [13.935, 0.592, 3.996], [0.163, 1.743, 12.898], [7.057, 0.619, 7.973], [2.725, 0.586, 11.013], [5.472, 7.356, 8.701], [11.724, 1.145, 6.099], [8.308, 11.634, 14.108], [6.568, 2.246, 4.853], [7.887, 6.625, 11.504]], "Se": [[10.017, 9.42, 4.711], [7.847, 4.329, 12.064], [11.986, 8.071, 0.421], [7.439, 0.923, 12.787], [10.897, 2.998, 7.358], [6.132, 3.971, 1.18], [1.225, 1.232, 9.282], [1.292, 14.173, 12.686], [10.644, 10.276, 9.037], [0.432, 10.427, 1.164], [1.778, 10.92, 11.265], [4.152, 0.821, 0.314], [2.276, 9.629, 4.403], [8.986, 11.481, 11.865], [1.295, 8.388, 7.886], [11.691, 1.372, 3.719], [10.465, 13.68, 6.728], [3.554, 8.715, 0.13], [10.436, 5.706, 4.401], [13.892, 12.868, 3.062], [14.36, 2.644, 10.656], [5.948, 11.738, 14.256], [8.052, 3.441, 3.508], [8.999, 9.788, 0.956], [3.938, 2.587, 11.311], [0.914, 6.411, 1.426], [3.323, 6.311, 4.889], [12.465, 9.196, 10.067], [12.487, 4.349, 2.239], [12.809, 1.113, 14.309], [7.85, 2.422, 9.255], [13.655, 7.662, 4.127], [4.849, 1.028, 3.704], [4.554, 4.837, 14.134], [4.311, 13.324, 10.765], [5.929, 6.791, 2.521], [5.593, 8.053, 6.469], [11.898, 6.723, 7.729], [1.831, 6.679, 11.624], [3.633, 12.425, 2.146], [13.97, 4.462, 5.263], [1.32, 3.38, 14.139], [12.553, 4.858, 13.148], [9.567, 2.453, 0.339], [11.259, 11.025, 3.525], [2.443, 4.505, 3.689], [12.847, 11.943, 13.373], [0.047, 7.841, 12.657], [9.635, 13.358, 0.585], [1.273, 1.55, 2.931], [0.631, 4.143, 7.301], [13.636, 10.624, 6.463], [9.319, 6.141, 0.964], [4.882, 9.235, 10.024], [7.918, 0.542, 5.764], [9.926, 7.701, 12.034], [10.744, 0.675, 11.076], [3.994, 5.527, 9.121], [7.709, 13.249, 9.324], [13.512, 13.213, 9.571], [6.186, 9.06, 3.23], [6.009, 11.626, 5.569], [5.596, 3.886, 6.244], [14.014, 0.61, 6.385], [6.495, 7.815, 13.028], [7.707, 6.738, 9.155], [8.771, 6.645, 5.798], [2.238, 13.222, 6.078], [4.726, 0.809, 7.721]], "Sn": [[2.298, 6.123, 7.253], [2.386, 8.702, 10.18], [10.72, 13.188, 12.722], [6.801, 5.499, 4.601], [13.712, 11.194, 11.088], [1.734, 12.127, 3.828], [3.953, 10.294, 6.782], [2.617, 2.342, 5.177], [12.9, 9.384, 2.421], [4.724, 13.755, 5.64], [5.411, 13.925, 13.0], [3.923, 9.891, 2.407], [12.129, 8.595, 5.972], [12.086, 12.061, 7.85]]}}, "structure_relaxed_by_dft": {"cubic_cell_side_angstrom": 14.638, "positions_angstrom": {"Ge": [[1.208, 8.532, 0.268], [3.618, 2.787, 13.796], [8.527, 0.557, 10.781], [11.96, 4.975, 6.189], [8.268, 4.426, 14.574], [8.721, 8.024, 14.143], [11.943, 3.342, 0.24], [13.326, 6.133, 0.768], [14.177, 0.568, 4.078], [0.188, 1.832, 13.159], [7.102, 0.616, 8.083], [2.723, 0.642, 11.186], [5.458, 7.445, 8.795], [11.932, 1.193, 6.178], [8.4, 11.747, 14.217], [6.652, 2.258, 4.949], [7.902, 6.693, 11.635]], "Se": [[10.128, 9.482, 4.628], [7.838, 4.395, 12.231], [12.111, 8.152, 0.467], [7.577, 0.856, 12.919], [11.058, 3.078, 7.364], [6.222, 3.998, 1.211], [1.155, 1.357, 9.521], [1.318, 14.431, 12.9], [10.797, 10.55, 9.184], [0.416, 10.569, 1.199], [1.786, 10.965, 11.376], [4.296, 0.826, 0.311], [2.28, 9.757, 4.507], [9.066, 11.561, 11.965], [1.286, 8.491, 7.96], [11.92, 1.333, 3.788], [10.641, 13.96, 6.947], [3.558, 8.824, 0.214], [10.559, 5.796, 4.407], [14.111, 12.979, 3.211], [0.096, 2.889, 10.967], [6.036, 11.925, 14.408], [8.175, 3.421, 3.576], [9.083, 9.879, 0.893], [4.013, 2.601, 11.497], [0.919, 6.526, 1.475], [3.38, 6.341, 4.963], [12.615, 9.349, 10.082], [12.641, 4.423, 2.271], [12.949, 1.208, 14.515], [7.952, 2.391, 9.377], [13.797, 7.762, 4.133], [4.913, 1.038, 3.804], [4.611, 4.853, 14.364], [4.257, 13.481, 10.951], [6.01, 6.825, 2.559], [5.602, 8.174, 6.572], [12.026, 6.803, 7.744], [1.793, 6.768, 11.764], [3.716, 12.514, 2.253], [14.157, 4.58, 5.29], [1.426, 3.415, 14.407], [12.794, 4.966, 13.37], [9.72, 2.549, 0.254], [11.357, 11.13, 3.495], [2.466, 4.54, 3.735], [13.004, 12.059, 13.402], [0.074, 7.96, 12.842], [9.811, 13.435, 0.482], [1.324, 1.541, 2.998], [0.624, 4.222, 7.349], [13.722, 10.721, 6.424], [9.402, 6.225, 0.933], [4.892, 9.306, 10.16], [7.996, 0.536, 5.879], [9.969, 7.75, 12.132], [10.867, 0.577, 11.153], [3.95, 5.628, 9.204], [7.748, 13.397, 9.421], [13.846, 13.29, 9.545], [6.212, 9.109, 3.276], [6.038, 11.812, 5.717], [5.675, 3.946, 6.278], [14.224, 0.668, 6.475], [6.551, 7.91, 13.176], [7.677, 6.754, 9.28], [8.873, 6.698, 5.819], [2.269, 13.384, 6.176], [4.771, 0.849, 7.823]], "Sn": [[2.289, 6.218, 7.299], [2.388, 8.754, 10.265], [10.844, 13.241, 12.773], [6.953, 5.501, 4.599], [13.908, 11.305, 11.127], [1.8, 12.263, 3.927], [4.003, 10.419, 6.899], [2.641, 2.388, 5.241], [13.046, 9.502, 2.432], [4.744, 13.939, 5.75], [5.484, 14.104, 13.125], [3.935, 9.965, 2.507], [12.22, 8.671, 5.95], [12.278, 12.218, 7.876]]}}, "run_times": ["melt and quench on a learned NEP in LAMMPS, and an anneal on PET-MAD-S 1.6, 6 runs (100 atoms): 1,146 to 1,347 s each on 4 vCPUs (AMD EPYC).", "r²SCAN+rVV10 relaxation in VASP, 6 runs (100 atoms): 515 to 937 s each on 16 vCPUs (AMD EPYC, Intel Xeon).", "r²SCAN response to a field in VASP, 4 runs (100 atoms): 1,128 to 2,707 s each on 16 vCPUs (AMD EPYC, Intel Xeon).", "r²SCAN+rVV10 force constants in VASP, 4 runs (100 atoms): 568 to 713 s each on 16 vCPUs (AMD EPYC, Intel Xeon).", "r²SCAN+rVV10 elastic constants in VASP, 6 runs (100 atoms): 695 to 1,497 s each on 16 vCPUs (AMD EPYC, Intel Xeon).", "HSE06 levels in VASP, 4 runs (100 atoms): 207 to 281 s each on 16 vCPUs (AMD EPYC).", "r²SCAN optical spectrum in VASP, 4 runs (100 atoms): 349 to 914 s each on 16 vCPUs (AMD EPYC, Intel Xeon)."]}